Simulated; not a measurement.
{"material": "Au(001) on SnO₂(110) (rutile structure)", "family": "metal films on oxides and halides", "design": {"metal": "Au(001)", "substrate": "SnO2(110)"}, "interface": "Au(001) on SnO₂(110) (rutile structure)", "metal_structure": "fcc", "model": "A clean film on a clean face, at 0 K. It is strained to a common cell with at least six of its atoms to a layer, and never to a smaller one or a multiple of that, even where the two lattices match, so it usually meets the face at many different sites. The work of adhesion is the work to part them, or twice the metal's surface energy if that is less. The contact angle follows from it by the Young–Dupré equation.", "method": "r²SCAN+rVV10 with PAW at 450 eV, in the DFT code. The learned potential PET-MAD searched for the face's reconstruction and the film's placing, and DFT relaxed the lowest that it found, with the ceramic's lower half held and the film's outer layers rigid. There is no dipole correction. Each material's crystal and surface energy, and an insulator's band edges, were calculated once beforehand, and aren't among this design's timed runs.", "check_against_measurements": {"summary": "The work of adhesion was compared with published wetting, mostly read at second hand (Harding 1970, Ogino 1973, Li 1992, Gladkikh 2015, and others). Nearly all is of liquid drops, whose works were divided by 0.78, the median ratio of the liquids' measured tensions to the calculated surface energies. On 46 pairs, changes were 0.73 J/m² off, against 0.84 for predicting none, but changes of substrate alone were no better than predicting none, and Fe, Co and Ni on silica came out about 1 J/m² too low. So the least change is supported only for a change of metal. A single contact angle, fitted to all pairs, does better, at 0.60. Pairs that reacted in the laboratory were left out, though some are allowed here, such as Ti on MgO. The angle was not scored, and the height and the barrier are unchecked. Three pairs that were found later, on Y₂O₃ and BaTiO₃, were missed by 0.4 to 0.6 J/m², and leave those figures nearly as they are. Only 16 of the listed crystals were compared, so the rest are unchecked, as are films of Sb, Bi and compounds.", "properties": {"work of adhesion": {"bar": "missed, with an error in a change of 0.73 J/m² where at most 0.45 was allowed, and 73% of signs right where 80% were needed", "least_change_taken_as_resolved": "0.8 J/m²"}}, "failed": {"a work of adhesion's change between two substrates": "an error in a change of 0.68 J/m², against a bar of 0.45 and 0.60 for predicting no change"}}, "known_limit": "The work to part is the strained film's, while the metal's surface energy is the unstrained one. The contact angle, the cap on the work of adhesion and any interface energy therefore mix the two, and may be biased where the strain changes the film's area by over 5%, as it does in this cell. The size of that bias wasn't calculated.", "warnings": ["A barrier below about 1 eV may be no barrier at all, since r²SCAN's Fermi level stops near its own conduction edge, which lies up to 0.8 eV below HSE06's."], "work_of_adhesion_J_per_m2": 1.18, "work_to_part_J_per_m2": 1.18, "work_to_part_before_sides_relax_J_per_m2": 1.64, "work_to_part_by_PET_MAD_J_per_m2": 0.58, "contact_angle_degrees": 99, "metal_surface_energy_J_per_m2": 1.39, "ceramic_surface_energy_mean_of_both_faces_J_per_m2": 1.61, "first_layer_above_highest_ceramic_atom_angstrom": 1.82, "first_layer_to_nearest_ceramic_atom": {"Au–O": {"least_angstrom": 2.17, "mean_angstrom": 2.72}, "Au–Sn": {"least_angstrom": 2.8, "mean_angstrom": 3.38}}, "in_the_top_angstrom_of_a_cell_of_the_bare_face": "1 O", "area_angstrom2": 85.8, "film_principal_strains": [-0.0041, -0.0678], "angle_as_laid_between_film_shortest_in_plane_bond_and_face_shortest_repeat_degrees": 25.0, "k_mesh": [4, 2, 1], "electron_barrier_with_HSE06_edges_eV": 0.03, "ceramic_HSE06_gap_on_its_mesh_eV": 2.92, "barrier_range_over_the_middle_atoms_eV": 1.38, "barrier_definition": "The bulk's HSE06 conduction edge, lined up on the electrostatic potential at the slab's middle atoms, less the slab's r²SCAN+rVV10 Fermi level. The range is the span of those atoms' line-ups. That span is between single sites of a thin, relaxed slab, and isn't the mean's error. In 173 test designs the innermost atoms alone moved the mean by at most about 0.25 eV.", "bulk_HSE06_and_r2SCAN_edges_seconds_on_16_CPUs": 33, "structure_relaxed_by_PET_MAD": {"cell_angstrom": [[0.0, -6.395, 0.0], [13.424, -3.197, 0.0], [0.0, 0.0, 28.77]], "elements": ["O", "O", "O", "O", "Sn", "Sn", "Sn", "Sn", "Sn", "Sn", "Sn", "Sn", "O", "O", "O", "O", "O", "O", "O", "O", "O", "O", "O", "O", "O", "O", "O", "O", "Sn", "Sn", "Sn", "Sn", "Sn", "Sn", "Sn", "Sn", "O", "O", "O", "O", "O", "O", "O", "O", "O", "O", "O", "O", "O", "O", "O", "O", "Sn", "Sn", "Sn", "Sn", "Sn", "Sn", "Sn", "Sn", "O", "O", "O", "O", "O", "O", "O", "O", "O", "O", "O", "O", "Au", "Au", "Au", "Au", "Au", "Au", "Au", "Au", "Au", "Au", "Au", "Au", "Au", "Au", "Au", "Au", "Au", "Au", "Au", "Au", "Au", "Au", "Au", "Au", "Au", "Au", "Au", "Au", "Au", "Au", "Au", "Au", "Au", "Au", "Au", "Au", "Au", "Au", "Au", "Au", "Au", "Au", "Au", "Au"], "positions_angstrom": [[3.355, -6.395, 5.5], [3.355, -3.197, 5.5], [10.067, -6.395, 5.5], [10.067, -3.197, 5.5], [6.712, -6.395, 6.886], [6.712, -3.198, 6.886], [13.423, -6.395, 6.886], [13.423, -3.198, 6.886], [3.356, -4.796, 6.672], [3.356, -1.599, 6.672], [10.068, -4.796, 6.672], [10.068, -7.994, 6.672], [1.244, -4.796, 6.657], [1.244, -1.599, 6.657], [7.956, -4.796, 6.657], [7.956, -7.994, 6.657], [5.467, -4.796, 6.657], [5.467, -1.599, 6.657], [12.179, -4.796, 6.657], [12.179, -7.994, 6.657], [3.356, -6.395, 8.12], [3.356, -3.198, 8.12], [10.068, -6.395, 8.12], [10.068, -3.198, 8.12], [6.712, -6.395, 8.879], [6.712, -3.197, 8.879], [13.423, -6.395, 8.879], [13.423, -3.197, 8.879], [3.356, -6.395, 10.178], [3.356, -3.197, 10.178], [10.068, -6.395, 10.178], [10.068, -3.197, 10.178], [6.712, -4.796, 10.178], [6.712, -1.599, 10.178], [0.0, -1.599, 10.178], [0.0, -4.796, 10.178], [4.66, -4.796, 10.178], [4.66, -1.599, 10.178], [11.371, -4.796, 10.178], [11.371, -7.994, 10.178], [2.052, -4.796, 10.178], [2.052, -1.599, 10.178], [8.764, -4.796, 10.178], [8.764, -7.994, 10.178], [6.71, -6.387, 11.505], [6.734, -3.201, 11.499], [0.012, -3.193, 11.453], [0.009, -0.006, 11.558], [3.304, -6.402, 12.242], [3.28, -3.209, 12.235], [10.095, -6.392, 12.237], [10.083, -3.221, 12.246], [6.664, -6.385, 13.564], [6.736, -3.175, 13.552], [13.419, -6.387, 13.434], [13.413, -3.188, 13.652], [3.357, -4.804, 13.551], [3.352, -1.63, 13.547], [10.058, -4.831, 13.574], [10.068, -8.004, 13.538], [1.282, -4.746, 13.642], [1.274, -1.636, 13.684], [7.997, -4.809, 13.6], [8.013, -7.951, 13.5], [5.412, -4.754, 13.508], [5.401, -1.613, 13.445], [12.138, -4.835, 13.644], [12.135, -7.949, 13.536], [3.342, -6.431, 14.808], [3.421, -3.231, 14.861], [10.106, -6.449, 14.878], [10.082, -3.221, 14.82], [4.558, -3.596, 16.806], [3.384, -0.599, 16.921], [1.937, -4.437, 16.953], [8.152, -4.818, 16.911], [6.967, -2.51, 16.3], [6.051, -6.361, 16.321], [11.924, -6.475, 16.771], [10.68, -3.663, 16.888], [9.246, -7.402, 16.916], [14.275, -5.084, 16.826], [13.151, -9.059, 16.377], [3.882, -5.221, 19.062], [2.678, -2.548, 18.989], [1.408, 0.036, 19.015], [7.499, -6.645, 19.041], [6.274, -4.024, 18.953], [5.127, -1.441, 18.903], [11.189, -8.134, 19.004], [9.988, -5.5, 19.015], [8.71, -2.847, 18.978], [13.604, -6.93, 19.037], [12.396, -4.308, 18.965], [4.462, -3.281, 21.22], [3.242, -0.665, 21.22], [2.022, -4.443, 21.22], [8.123, -4.734, 21.22], [6.903, -2.118, 21.22], [5.682, -5.897, 21.22], [11.784, -6.187, 21.22], [10.564, -3.571, 21.22], [9.344, -7.35, 21.22], [14.225, -5.025, 21.22], [13.004, -8.804, 21.22], [3.852, -5.17, 23.27], [2.632, -2.554, 23.27], [1.411, 0.062, 23.27], [7.513, -6.624, 23.27], [6.293, -4.007, 23.27], [5.072, -1.391, 23.27], [11.174, -8.077, 23.27], [9.954, -5.461, 23.27], [8.733, -2.845, 23.27], [13.615, -6.914, 23.27], [12.394, -4.298, 23.27]]}, "structure_relaxed_by_DFT": {"cell_angstrom": [[0.0, -6.395, 0.0], [13.424, -3.197, 0.0], [0.0, 0.0, 28.77]], "elements": ["O", "O", "O", "O", "Sn", "Sn", "Sn", "Sn", "Sn", "Sn", "Sn", "Sn", "O", "O", "O", "O", "O", "O", "O", "O", "O", "O", "O", "O", "O", "O", "O", "O", "Sn", "Sn", "Sn", "Sn", "Sn", "Sn", "Sn", "Sn", "O", "O", "O", "O", "O", "O", "O", "O", "O", "O", "O", "O", "O", "O", "O", "O", "Sn", "Sn", "Sn", "Sn", "Sn", "Sn", "Sn", "Sn", "O", "O", "O", "O", "O", "O", "O", "O", "O", "O", "O", "O", "Au", "Au", "Au", "Au", "Au", "Au", "Au", "Au", "Au", "Au", "Au", "Au", "Au", "Au", "Au", "Au", "Au", "Au", "Au", "Au", "Au", "Au", "Au", "Au", "Au", "Au", "Au", "Au", "Au", "Au", "Au", "Au", "Au", "Au", "Au", "Au", "Au", "Au", "Au", "Au", "Au", "Au", "Au", "Au"], "positions_angstrom": [[3.355, -6.395, 5.5], [3.355, -3.197, 5.5], [10.067, -6.395, 5.5], [10.067, -3.197, 5.5], [6.712, -6.395, 6.886], [6.712, -3.198, 6.886], [13.423, -6.395, 6.886], [13.423, -3.198, 6.886], [3.356, -4.796, 6.672], [3.356, -1.599, 6.672], [10.068, -4.796, 6.672], [10.068, -7.994, 6.672], [1.244, -4.796, 6.657], [1.244, -1.599, 6.657], [7.956, -4.796, 6.657], [7.956, -7.994, 6.657], [5.467, -4.796, 6.657], [5.467, -1.599, 6.657], [12.179, -4.796, 6.657], [12.179, -7.994, 6.657], [3.356, -6.395, 8.12], [3.356, -3.198, 8.12], [10.068, -6.395, 8.12], [10.068, -3.198, 8.12], [6.712, -6.395, 8.879], [6.712, -3.197, 8.879], [13.423, -6.395, 8.879], [13.423, -3.197, 8.879], [3.356, -6.395, 10.178], [3.356, -3.197, 10.178], [10.068, -6.395, 10.178], [10.068, -3.197, 10.178], [6.712, -4.796, 10.178], [6.712, -1.599, 10.178], [0.0, -1.599, 10.178], [0.0, -4.796, 10.178], [4.66, -4.796, 10.178], [4.66, -1.599, 10.178], [11.371, -4.796, 10.178], [11.371, -7.994, 10.178], [2.052, -4.796, 10.178], [2.052, -1.599, 10.178], [8.764, -4.796, 10.178], [8.764, -7.994, 10.178], [6.715, -6.389, 11.494], [6.735, -3.203, 11.486], [0.012, -3.194, 11.462], [0.013, -0.005, 11.525], [3.322, -6.402, 12.217], [3.301, -3.211, 12.214], [10.077, -6.395, 12.219], [10.068, -3.223, 12.221], [6.677, -6.397, 13.567], [6.733, -3.188, 13.544], [13.419, -6.395, 13.468], [13.421, -3.193, 13.624], [3.362, -4.805, 13.538], [3.359, -1.629, 13.531], [10.063, -4.828, 13.558], [10.074, -8.01, 13.524], [1.292, -4.759, 13.629], [1.286, -1.631, 13.644], [8.002, -4.812, 13.63], [8.017, -7.969, 13.522], [5.418, -4.769, 13.522], [5.408, -1.62, 13.466], [12.135, -4.826, 13.606], [12.133, -7.966, 13.508], [3.351, -6.427, 14.774], [3.42, -3.225, 14.831], [10.115, -6.449, 14.845], [10.086, -3.218, 14.792], [4.567, -3.58, 16.747], [3.29, -0.584, 16.877], [1.93, -4.398, 16.853], [8.116, -4.798, 16.828], [6.969, -2.446, 16.283], [5.978, -6.32, 16.32], [11.933, -6.471, 16.646], [10.665, -3.705, 16.84], [9.242, -7.364, 16.852], [14.237, -5.075, 16.702], [13.126, -9.02, 16.346], [3.868, -5.188, 18.958], [2.662, -2.536, 18.877], [1.392, 0.061, 18.901], [7.49, -6.628, 18.941], [6.273, -3.988, 18.871], [5.108, -1.409, 18.799], [11.189, -8.111, 18.871], [9.986, -5.496, 18.913], [8.715, -2.838, 18.871], [13.597, -6.903, 18.925], [12.398, -4.295, 18.879], [4.46, -3.272, 21.07], [3.24, -0.656, 21.07], [2.02, -4.434, 21.07], [8.121, -4.725, 21.07], [6.901, -2.109, 21.07], [5.681, -5.888, 21.07], [11.782, -6.178, 21.07], [10.562, -3.562, 21.07], [9.342, -7.341, 21.07], [14.223, -5.016, 21.07], [13.003, -8.795, 21.07], [3.85, -5.161, 23.12], [2.63, -2.545, 23.12], [1.41, 0.071, 23.12], [7.511, -6.615, 23.12], [6.291, -3.998, 23.12], [5.07, -1.382, 23.12], [11.172, -8.068, 23.12], [9.952, -5.452, 23.12], [8.732, -2.836, 23.12], [13.613, -6.905, 23.12], [12.392, -4.289, 23.12]]}, "run_times": ["search of a film's placings with PET-MAD (116 atoms): 134 s on 16 vCPUs (AMD EPYC).", "r²SCAN+rVV10 relaxation of a slab, 5 runs (44 to 116 atoms): 40 to 338 s each on 16 vCPUs (AMD EPYC, Intel Xeon).", "r²SCAN+rVV10 levels of a slab (116 atoms): 99 s on 16 vCPUs (AMD EPYC)."]}